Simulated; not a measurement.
{"film": "amorphous Al₂SiO₅", "guest": "Y", "method": "Plane-wave PAW DFT in our DFT code, at Γ, in fixed periodic cells with one added atom of the guest. Many starts were proposed by a learned potential, and r²SCAN found every structure here, with a cutoff of 330 eV, coarse grids and a held total spin. Energies are single points at those structures, with a free spin and the program's search for lower electronic states, in r²SCAN, r²SCAN+rVV10 and PBEsol at 570 eV, and in HSE06 and DD-PBE0 at 510 eV. (The cutoffs are smooth, and the program's warnings quote their upper ends, 10% higher.) Another method may prefer another site, spin or path than r²SCAN's. DD-PBE0 is PBE0 with 1/ε∞ of exact exchange, here 0.39. A full shell with a wide gap was tested for a magnetic state only in r²SCAN. There is no spin–orbit coupling, and no thermal or zero-point term. A cell's highest filled and lowest empty Kohn–Sham levels are given where they lie at the guest, shifted for its images, which can put them outside the gap.", "cells": "The film is modelled by 6 periodic cells, with no surface, which were chosen from 8 for a low energy, a wide gap and few dangling bonds. First the learned potential PET-MAD-S 1.6 quenched them from the melt at a median rate of about 70 K/ps, with springs to keep hot anions from pairing. r²SCAN, in an earlier build of our DFT code, then aged each by keeping whichever of over 100 local disturbances lowered it, and r²SCAN+rVV10 relaxed it to zero stress. This record uses 2 of them.", "check_against_measurements": "We found no measured energy of solution or charge level to check these against. Ten ions' bonds in silica, two silicate glasses and As₂Se₃ were a mean of 3.7% from those in X-ray absorption, and mostly too long, which missed our mark of 3%. The measured ions have compensating charges nearby, which these lack, and six are in a glass of another composition.", "known_errors": "Cells scatter by a median 0.14 eV, and in 10 trials another seed's first search moved the stablest energy by a mean of 0.15 eV (each about 6% of a typical one), and at worst by 0.65 eV. In cells four times as large, 9 energies at charge +1 moved by a mean of 0.02 eV (about 1%), 16 at +2 by 0.10 eV (2%), and 10 at higher charges by 0.25 eV (5%), and at worst by 0.53 eV. About a tenth of charged sites have a potential that is centred away from the guest, and can be further off. VASP's r²SCAN, at the same structures, differed from 21 energies of solution by a mean of 0.04 eV (1.5%). A search twice as hard found a site over 0.1 eV lower for 16 of 81 charges, and ended that much higher for 3. Real films have rarer and deeper sites, and other defects, than a few small cells do, and their density may differ.", "film_alone": {"atoms_in_a_cell": {"Al": 28, "O": 70, "Si": 14}, "density_g_per_cm3": 2.85, "r²SCAN_permittivity_at_Γ_as_a_median_of_three_cells": {"static": 6.53, "optical": 2.55}, "gap_at_Γ_eV": {"r²SCAN": 4.64, "r²SCAN+rVV10": 4.55, "PBEsol": 3.92, "HSE06": 5.75, "DD-PBE0": 7.94}}, "definitions": "An energy of solution is that of moving one atom from its own crystal (hcp Y, relaxed in each semilocal method on a dense mesh), or from the vacuum, to the lowest site found in a cell. Any electrons go to or from the middle of that method's gap. A real contact sets another Fermi level, and each eV higher adds the charge × 1 eV, so a negative energy needn't mean that the metal dissolves. A charge is the whole cell's, and needn't be the guest's oxidation state. Its images are corrected by Kumagai and Oba's scheme. Charges from 0 to +3 were tried. A learned potential relaxed over 100 starts in a cell, in its voids and its bonds, and at each charge r²SCAN relaxed the lowest few and some others. In cell 1 r²SCAN also started from low sites found there for W, La and In. In cell 2 r²SCAN also started from low sites found there for Ir, La and In. The guest replaces no atom, so a slow reaction with the film could end lower. A charge has values only if r²SCAN leaves no loose electron, hole or spin in the film in at least half of the cells, though the film's own bonds may take up or give a pair of electrons. A level under 0 or over the gap lies in a band. Two of the film's atoms count as bonded up to 0.33 Å over their covalent radii's sum, unless both are Si, Ge, B or P and they share two or more N, O or C neighbours. A bond is listed as broken or made only if their distance also changes by over 0.5 Å, and a metal's contacts with metals, Si or Ge aren't listed.", "stablest_charge_at_mid-gap": {"r²SCAN": "+3", "r²SCAN+rVV10": "+3", "PBEsol": "+3", "HSE06": "+3", "DD-PBE0": "+3"}, "its_mean_energy_of_solution_eV": {"from_its_crystal": {"r²SCAN": -3.62, "r²SCAN+rVV10": -3.94, "PBEsol": -3.61}, "from_the_free_atom": {"r²SCAN": -7.73, "r²SCAN+rVV10": -8.28, "PBEsol": -8.22, "HSE06": -8.23, "DD-PBE0": -9.05}}, "references'_moments_μB": {"the_free_atom": 1.0, "an_atom_of_its_crystal": {"r²SCAN": 0.7, "r²SCAN+rVV10": 0.6, "PBEsol": 0.0}}, "mean_charge_levels_over_the_valence_edge_eV": {"r²SCAN": {"+3/+1": 2.78, "+1/0": 4.03}, "r²SCAN+rVV10": {"+3/+1": 2.75, "+1/0": 3.99}, "PBEsol": {"+3/+1": 2.41, "+1/0": 3.68}, "HSE06": {"+3/+1": 3.63, "+1/0": 5.07}, "DD-PBE0": {"+3/+1": 5.01, "+1/0": 6.53}}, "methods_agree_on": {"the_stablest_charge": true, "the_sign_from_its_crystal": true, "the_sign_from_the_free_atom": true}, "by_charge": {"0": {"mean_from_its_crystal_eV": {"r²SCAN": -0.99, "r²SCAN+rVV10": -1.27, "PBEsol": -0.99}, "mean_from_the_free_atom_eV": {"r²SCAN": -5.1, "r²SCAN+rVV10": -5.6, "PBEsol": -5.6, "HSE06": -4.52, "DD-PBE0": -4.4}, "r²SCAN_lowest_sites": {"cell 1": {"from_its_crystal_eV": -1.02, "film's_bonds_changed": {"broken": {"Al–O": 6, "Si–O": 2}, "made": {"Al–O": 3, "Si–O": 1}}, "neighbours_Å": "O 2.09, O 2.35, O 2.36, O 2.45, O 2.46, O 2.59, O 2.81", "guest's_Bader_charge_e": 2.31, "cell's_moment_μB": 1.0, "guest's_Hirshfeld_moment_μB": 0.02, "highest_filled_level": {"over_the_film's_valence_edge_eV": 3.12, "share_on_the_guest": 0.0}, "atoms_within_3.6_Å_of_the_guest_xyz": "O 0.17 -1.45 1.50; O -0.57 2.26 -0.27; O 0.23 -1.45 -1.84; O 2.13 0.82 -0.90; O -2.23 0.06 1.04; O 1.90 0.87 1.53; O -2.00 -0.26 -1.96; Si -0.63 -0.41 -2.88; Si 2.67 1.70 0.36; Si -0.65 -1.93 2.77; Al -2.91 -1.61 0.92; Si 0.59 3.41 -0.56; Si -2.20 2.59 -1.18"}, "cell 2": {"from_its_crystal_eV": -0.96, "film's_bonds_changed": {"broken": {"Al–O": 2, "Si–O": 1}}, "neighbours_Å": "O 2.35, O 2.38, O 2.39, O 2.39, O 2.55, O 2.63, O 2.64, O 3.04", "guest's_Bader_charge_e": 1.91, "cell's_moment_μB": 1.0, "guest's_Hirshfeld_moment_μB": 0.33, "atoms_within_3.6_Å_of_the_guest_xyz": "O 1.94 -0.62 1.17; O 0.46 1.23 1.98; O 0.11 -2.37 0.30; O -2.18 -0.95 0.20; O -0.16 -1.54 -2.02; O 1.70 0.06 -2.01; O 0.46 2.54 -0.56; O -0.63 0.75 -2.88; Si 1.95 0.57 2.28; Si 0.48 -0.42 -2.98; Si -0.16 -2.92 -1.21; Al -1.02 2.20 2.35; Al -3.39 0.33 0.57; Al -1.19 3.30 -0.50"}}}, "+1": {"mean_from_its_crystal_eV": {"r²SCAN": -2.7, "r²SCAN+rVV10": -2.98, "PBEsol": -2.7}, "mean_from_the_free_atom_eV": {"r²SCAN": -6.81, "r²SCAN+rVV10": -7.32, "PBEsol": -7.32, "HSE06": -6.72, "DD-PBE0": -6.97}, "r²SCAN_lowest_sites": {"cell 1": {"from_its_crystal_eV": -3.01, "charge_correction_in_that_eV": 0.39, "film's_bonds_changed": {"broken": {"Al–O": 6, "Si–O": 2}, "made": {"Al–O": 3, "Si–O": 1}}, "neighbours_Å": "O 2.07, O 2.33, O 2.44, O 2.46, O 2.58, O 2.61, O 2.80", "guest's_Bader_charge_e": 2.31, "cell's_moment_μB": 0, "atoms_within_3.6_Å_of_the_guest_xyz": "O 0.19 -1.45 1.46; O 0.24 -1.38 -1.86; O -2.21 0.11 1.03; O 2.12 0.88 -0.89; O -0.91 2.39 -0.34; O 1.93 0.82 1.55; O -1.98 -0.18 -1.98; Si -0.63 -0.35 -2.92; Si 2.63 1.74 0.41; Al -2.89 -1.57 0.94; Si -0.61 -1.92 2.76; O 1.68 3.06 0.46; Si 0.46 3.45 -0.51"}, "cell 2": {"from_its_crystal_eV": -2.38, "charge_correction_in_that_eV": 0.41, "film's_bonds_changed": {"broken": {"Al–O": 3, "Si–O": 1}, "made": {"Si–O": 1}}, "neighbours_Å": "O 2.17, O 2.26, O 2.29, O 2.31, O 2.35, O 2.60", "guest's_Bader_charge_e": 2.31, "cell's_moment_μB": 0, "atoms_within_3.6_Å_of_the_guest_xyz": "O 1.34 -0.52 -1.63; O -1.90 0.66 1.03; O 1.79 -0.45 1.35; O 0.05 -2.14 0.86; O 0.01 2.28 0.55; O -2.12 -0.18 -1.50; Si 1.57 -2.10 1.52; Al -1.69 2.40 1.00; Al 0.68 -0.89 -3.26; Al -2.98 -0.37 1.90"}}}, "+3": {"mean_from_its_crystal_eV": {"r²SCAN": -3.62, "r²SCAN+rVV10": -3.94, "PBEsol": -3.61}, "mean_from_the_free_atom_eV": {"r²SCAN": -7.73, "r²SCAN+rVV10": -8.28, "PBEsol": -8.22, "HSE06": -8.23, "DD-PBE0": -9.05}, "r²SCAN_lowest_sites": {"cell 1": {"from_its_crystal_eV": -4.14, "charge_correction_in_that_eV": 1.95, "film's_bonds_changed": {"broken": {"Al–O": 8}, "made": {"Al–O": 4, "Si–O": 1}}, "neighbours_Å": "O 2.21, O 2.33, O 2.33, O 2.34, O 2.50, O 2.72, O 2.73, O 2.98", "guest's_Bader_charge_e": 2.33, "cell's_moment_μB": 0, "atoms_within_3.6_Å_of_the_guest_xyz": "O 1.10 -1.83 -0.55; O -0.20 1.89 1.34; O 0.50 2.01 -1.08; O 1.97 -0.05 1.27; O -0.37 0.17 -2.47; O -2.71 0.06 -0.21; O 0.33 -1.97 1.86; O -1.97 -0.82 2.07; Al 2.03 -2.09 1.01; Si 0.34 1.65 -2.67; Al 0.69 3.13 0.30; Si -1.23 -2.32 1.88; O -1.80 -2.90 0.49; Si -3.25 -0.24 1.32; O -2.12 -1.93 -2.07; Si -0.18 1.92 3.02"}, "cell 2": {"from_its_crystal_eV": -3.09, "charge_correction_in_that_eV": 2.54, "film's_bonds_changed": {"broken": {"Al–O": 4, "Si–O": 1}, "made": {"Al–O": 2, "Si–O": 1}}, "neighbours_Å": "O 2.26, O 2.28, O 2.31, O 2.38, O 2.39, O 2.49, O 2.55", "guest's_Bader_charge_e": 2.33, "cell's_moment_μB": 0, "atoms_within_3.6_Å_of_the_guest_xyz": "O 1.32 -1.83 -0.08; O -0.44 2.19 -0.43; O -0.65 -1.05 -1.96; O -1.84 -1.51 0.23; O -1.15 1.24 1.69; O 1.43 0.26 -2.02; O -0.13 -0.91 2.38; Si -2.15 -1.55 -1.40; Si -0.74 2.71 1.12; Al 2.86 -1.16 0.48; Si 0.65 -0.82 -2.95; Si -1.26 0.14 2.88; O 3.20 0.45 -0.11; Si 0.76 -3.36 -0.25; O 2.58 -0.77 2.17"}}}}, "charges_with_no_value": {"+2": "In r²SCAN an electron lies in the film, away from the guest, in most or all of the cells."}, "doubts": ["Some of these results are doubtful; see the notes after them."], "notes_on_the_results": {"doubts": ["At charge +1 in cell 2, in r²SCAN, r²SCAN+rVV10, PBEsol and HSE06, an electron lies in the film, away from the guest."]}, "run_times": ["the guest's starting places, by geometry alone, 2 runs: 6 to 12 s each on 4 vCPUs (AMD EPYC 9755).", "relaxations with a learned potential, and not DFT, 16 runs (113 atoms): 6 to 23 s each on one shared H100.", "relaxations at each charge, in r²SCAN at the searches' cutoff, in our DFT code, 2 runs (113 atoms): 111 to 126 s each on one H100.", "relaxations at each charge, in r²SCAN at the searches' cutoff, in our DFT code, 11 runs (113 atoms): 140 to 592 s each on 4 vCPUs (AMD EPYC 9755).", "relaxations of the film with the guest taken out, in r²SCAN at the searches' cutoff, in our DFT code, 5 runs (112 atoms): 132 to 676 s each on 4 vCPUs (AMD EPYC 9755).", "single points in r²SCAN, with the search for lower states, in our DFT code, 5 runs (112 atoms): 57 to 174 s each on 8 vCPUs (AMD EPYC 9755).", "single points in r²SCAN, then r²SCAN+rVV10, then PBEsol, with the search for lower states, in our DFT code, 10 runs (112 to 113 atoms): 40 to 391 s each on 8 vCPUs (AMD EPYC, AMD EPYC 9755, AMD EPYC 9845).", "single points in HSE06, then DD-PBE0, with the search for lower states, in our DFT code, 2 runs (112 atoms): 13 to 15 s each on one H200.", "single points in HSE06, then DD-PBE0, with the search for lower states, in our DFT code, 8 runs (113 atoms): 16 to 33 s each on one H100.", "the free atom in r²SCAN, in our DFT code (1 atoms): 145 s on 8 vCPUs (AMD EPYC).", "the free atom in r²SCAN+rVV10, in our DFT code (1 atoms): 207 s on 8 vCPUs (AMD EPYC).", "the free atom in PBEsol, in our DFT code (1 atoms): 84 s on 8 vCPUs (AMD EPYC).", "the free atom in HSE06, in our DFT code (1 atoms): 171 s on 8 vCPUs (AMD EPYC).", "the free atom in DD-PBE0, in our DFT code (1 atoms): 394 s on 8 vCPUs (Intel Xeon).", "the guest's own crystal, relaxed in r²SCAN, in our DFT code (2 atoms): 64 s on 8 vCPUs (AMD EPYC).", "the guest's own crystal, relaxed in r²SCAN+rVV10, in our DFT code (2 atoms): 63 s on 8 vCPUs (AMD EPYC).", "the guest's own crystal, relaxed in PBEsol, in our DFT code (2 atoms): 26 s on 8 vCPUs (AMD EPYC)."]}